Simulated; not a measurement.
{"formula": "CaPt3As", "space_group": "P4/nmm", "property": "relaxed structure and formation energy", "method": {"name": "r²SCAN", "program": "our DFT code", "known_error": "On compounds other than oxides and halides in our tests, it missed measured formation enthalpies by 0.06 eV per atom and volumes by 1.6% on average. Its competing phases and elements may have used any of our builds. Put on one zero, their energies agreed within 0.13 meV per atom in nine of ten, but about one magnetic run in fifty ended in another state."}, "notes": ["A learned potential took the relaxation's first steps, and DFT finished it. No distortion of lower symmetry was looked for, except any that an order of spins or orbitals brings, so the crystal may be unstable against one.", "The values with spin–orbit coupling rest on a further run, with no atom moved. All the others leave it out. In our tests on six compounds, our DFT code and VASP differed by 0.01 eV per atom on average in the coupling's effect on the formation energy.", "The hull is built from a list of measured and predicted phases of these elements, in the same method. Most of those were relaxed by a learned potential and then loosely by DFT, which in a few left the potential's cell as it was.", "In our tests the cohesive energies of 22 transition metals missed by 0.4 eV per atom on average, and a compound carries its elements' errors in proportion.", "The states at the Fermi level are averaged over about 0.1 eV.", "A label such as Pt1 counts that element's sites, in the structure's order.", "The formation energy is relative to fcc Ca, fcc Pt and black As (not its usual form)."], "structure": {"origin_choice": 2, "cell": {"a": 5.712, "c": 5.671}, "sites": [["Ca", "2a", 0.75, 0.25, 0], ["Pt", "2c", 0.25, 0.25, 0.1594], ["Pt", "4e", 0, 0, 0.5], ["As", "2c", 0.25, 0.25, 0.7501]], "relaxed_in": "r²SCAN", "before_relaxation": {"source": "a calculated one, made by putting other elements into a structure from the Materials Project or the Crystallography Open Database and relaxing it with the learned potential PET-OMat", "space_group": "P4/nmm", "origin_choice": 2, "cell": {"a": 5.736, "c": 5.719}, "sites": [["Ca", "2a", 0.75, 0.25, 0], ["Pt", "2c", 0.25, 0.25, 0.1697], ["Pt", "4e", 0, 0, 0.5], ["As", "2c", 0.25, 0.25, 0.7587]]}}, "values": {"formation_energy_eV_per_atom": -0.799, "energy_above_hull_meV_per_atom": 18, "cohesive_energy_eV_per_atom": 5.2, "band_gap_eV": 0.0, "states_at_fermi_level_per_eV_per_atom": 0.56, "unenhanced_sommerfeld_coefficient_mJ_per_K2_per_mol_of_atoms": 1.31, "density_g_per_cm3": 12.57, "volume_Å3_per_atom": 18.5, "magnetic_order": "none", "formation_energy_with_spin_orbit_eV_per_atom": -0.759, "band_gap_with_spin_orbit_eV": 0.0, "states_at_fermi_level_with_spin_orbit_per_eV_per_atom": 0.55, "dimensions_of_bonding": 3, "is_polar": false, "nearest_neighbours_Å": {"Pt–As": 2.32, "Ca–Pt": 3.0}, "neighbours": {"Ca": "12 Pt (4 at 3.00 and 8 at 3.48 Å) and 4 As at 3.19 Å [CaAs₄ tetrahedron, angles 101 to 127°]", "Pt1": "1 As at 2.32 Å, 4 Pt at 2.79 Å and 4 Ca at 3.00 Å", "Pt2": "2 As at 2.47 Å (180° apart), 6 Pt (2 at 2.79 and 4 at 2.86 Å) and 4 Ca at 3.48 Å", "As": "5 Pt (1 at 2.32 and 4 at 2.47 Å) and 4 Ca at 3.19 Å"}, "lowest_mixture_of_other_formulas": [{"formula": "CaPt3", "space_group": "R-3m", "share_of_atoms": 0.533, "formation_energy_eV_per_atom": -0.824, "structure_is_by_analogy": true}, {"formula": "CaPt4As6", "space_group": "C2/c", "share_of_atoms": 0.367, "formation_energy_eV_per_atom": -0.748, "structure_is_by_analogy": true}, {"formula": "CaPt2", "space_group": "Fd-3m", "share_of_atoms": 0.1, "formation_energy_eV_per_atom": -1.024, "structure_is_from": "the Materials Project"}], "energy_above_that_mixture_meV_per_atom": 18}, "notes_on_the_results": {"notes": ["Through its 4 As, Ca shares edges with 4 Ca, and corners with 4 Ca (Ca–As–Ca 127°). That count leaves out Pt.", "Another structure of this formula, one from Alexandria in space group I4mm, lies 20 meV per atom above the crystal.", "No lower state came from starting with parallel or opposed spins."]}, "run_times": {"relaxation_and_ground_state": ["The learned potential PET-MAD, first guess at the structure, which DFT may not use (10 atoms): 12 s on 4 vCPUs (AMD EPYC).", "Our DFT code, r²SCAN single point, 12 runs: from 8 s (10 atoms, 48 k-points, spin-polarised) to 37 s (20 atoms, 100 k-points, spin-polarised, light settings) on 4 vCPUs, summing to 3.9 min.", "Our DFT code, r²SCAN single point (10 atoms, 180 k-points, spin-polarised, light settings): 11 s on 16 vCPUs (Intel Xeon 6975P-C).", "Our DFT code, r²SCAN relaxation (10 atoms, 200 k-points, 4 steps): 13 s on 4 vCPUs (AMD EPYC 9R45).", "Our DFT code, r²SCAN single point with band energies (10 atoms, 250 k-points, bands at 115 k-points): 46 s on 4 vCPUs (AMD EPYC).", "Our DFT code, r²SCAN single point with density of states (10 atoms, 5×5×5 k-mesh, 10×10×10 k-mesh for the density of states): 15 s on 4 vCPUs (AMD EPYC 9R45).", "Our DFT code, r²SCAN+SOC single point with density of states (10 atoms, 5×5×5 k-mesh, 10×10×10 k-mesh for the density of states): 3 s on one H100 GPU.", "Together these used 24 vCPU-minutes and 3 s of an H100."]}}